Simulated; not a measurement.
{"formula": "Sc2RhAl3", "space_group": "R-3m", "property": "orbital make-up of the electronic states", "method": {"name": "r²SCAN, with Löwdin's projections of the states", "program": "our DFT code", "known_error": "In our tests on 61 crystals, our DFT code and VASP agreed within 0.05 eV on a centre and 1 point on a share nine times in ten, but another choice of orbitals often changes a share by 10 to 60% of itself, and typically moves a centre by 0.1 eV, or by 0.3 for an early metal's d and 0.7 for a metal's p."}, "notes": ["Our DFT code projects the states on free atoms' orbitals, made orthogonal by Löwdin's method, and our own script averages over energy, so counts and shares are approximate.", "A shell's centre is the mean energy of the middle 80% of its filled states, over all its element's atoms, and its marks are the means around their 10% and 90% points. Its count includes its share of the bonds, so a formally empty shell has one too.", "Energies are from the Fermi level, and states are counted down to −12 eV, or −17 for Sc 3d and Al 3p. A shell may have gaps between its marks, so its centre is a mean and needn't be a level. Weight in a distant band can pull a mark far out, and the centre too.", "Densities of states are of both spins, and are converged to about 5%, except beside narrow peaks and in dips. Those at the Fermi level are averaged over about 0.1 eV, so beside a steep edge they take in its tail.", "The rest of the states lies in shells that aren't named, such as most elements' outer s, or in no orbital, as between the atoms. Most metals' empty p shells aren't projected on, so their neighbours' counts and shares take in part of that weight.", "The d shell of Sc is wide enough to take in part of the neighbours' states, so its weight in the filled states and at the Fermi level can be too high."], "caution": "The crystal's structure or ground state is in some doubt; see the notes after the results.", "values": {"filled_shells": {"Sc 3d": {"electrons_per_atom": 1.8, "centre_eV": -1.69, "lower_mark_eV": -4.7, "upper_mark_eV": -0.2}, "Rh 4d": {"electrons_per_atom": 8.5, "centre_eV": -2.81, "lower_mark_eV": -4.3, "upper_mark_eV": -1.1}, "Al 3p": {"electrons_per_atom": 2.5, "centre_eV": -3.2, "lower_mark_eV": -6.9, "upper_mark_eV": -0.7}}, "states_at_the_fermi_level_per_eV_per_atom": 0.59, "mean_states_per_eV_per_atom_in_ranges_from_the_fermi_level": {"−1.5 to 0 eV": 0.62, "−0.3 to 0 eV": 0.57, "0 to 0.3 eV": 0.72, "0 to 1.5 eV": 0.68}, "shares_at_the_fermi_level_percent": {"Sc 3d": 54, "Al 3p": 21, "Rh 4d": 13, "the rest": 12}, "states_at_the_fermi_level_per_eV_per_atom_of_its_element": {"Sc 3d": 0.95, "Rh 4d": 0.45, "Al 3p": 0.25}}, "structure": {"cell": {"a": 5.3, "c": 12.653}, "sites": [["Sc", "6c", 0, 0, 0.3738], ["Rh", "3a", 0, 0, 0], ["Al", "9d", 0.5, 0, 0.5]], "relaxed_in": "r²SCAN", "starting_structure": "a calculated one, made by putting other elements into a structure from the Materials Project or the Crystallography Open Database and relaxing it with the learned potential PET-OMat"}, "ground_state": {"method": "r²SCAN", "program": "our DFT code", "energy_above_hull_meV_per_atom": 29, "magnetic_order": "none"}, "notes_on_the_results": {"notes": ["Within 1.5 eV of the Fermi level the density of states, per eV and atom and averaged over about 0.1 eV, is highest (0.95) at +0.30 eV. It stays above half of that from −1.43 to +1.33 eV. Within 1.5 eV of the Fermi level it is lowest (0.32) at the upper end of that range.", "The remaining notes are on the crystal's structure and ground state.", "The crystal lies 29 meV per atom above another structure of this formula, one from OQMD in space group P6_3/mmc."]}, "run_times": {"this_property": ["Our DFT code, r²SCAN single point with density of states (6 atoms, 8×8×8 k-mesh, 15×15×15 k-mesh for the density of states): 7 s on 16 vCPUs (AMD EPYC)."]}}